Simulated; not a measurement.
{"formula": "V3Rh", "space_group": "Pm-3n", "property": "optical response and colour of a metal", "method": {"name": "r²SCAN", "program": "dft", "known_error": "In our tests on 21 metals, its reflectance near 633 nm missed the measured one by 4 percentage points in the median, but by 19 to 28 in copper, TiN and AuAl₂, and in an earlier test by 38 in VN."}, "notes": ["The spectrum is that of independent particles, without local fields or spin–orbit coupling. The free electrons' damping isn't calculated, but taken as 0.1 eV. The transitions between bands are smeared by 0.1 eV, and their lifetimes, which would smooth peaks and dips, are left out.", "A reflectance is a flat surface's at normal incidence, and the colour is that of its mirror reflection in daylight. They and ε are means over polarisations. The film is free-standing and has that mean ε, and the sunlight is AM1.5G. The sphere is far smaller than the wavelength, and a value for a range is a mean over photon energy. The dip is the lowest clear local minimum from 390 to 750 nm, and its place is only rough.", "The lowest plasmon is taken as the first energy at which ε₁ rises through zero with an ε₂ under 2, or under 5 if that zero is sharp. The strongest peak of energy loss can lie far higher. Over 8 eV ε₁ often grazes zero, so the plasmon can be many eV wide, and another zero could have counted. Its energy hasn't been tested against measurement."], "values": {"unscreened_plasma_energy_of_free_electrons_eV": 3.76, "lowest_plasmon_eV": 10.89, "interband_onset_eV": null, "reflectance_percent": {"450 nm": 62, "550 nm": 66, "633 nm": 71, "650 nm": 71}, "permittivity_at_633_nm": {"ε1": -15, "ε2": 42}, "dip_in_reflectance": {"wavelength_nm": 390, "reflectance_percent": 53}, "interband_ε2": {"0.5 eV": 96, "0.75 eV": 94, "1 eV": 53, "1.25 eV": 55, "1.5 eV": 64, "2 eV": 39, "3 eV": 17, "5 eV": 10}, "plasmonic_quality_−ε1/ε2_at_633_nm": 0.36, "colour_CIELAB": {"L*": 86, "a*": 0, "b*": 4, "C*": 4}, "sunlight_absorbed_by_an_opaque_piece_percent": 32, "daylight_through_a_10_nm_film_percent": 12, "absorption_of_a_small_sphere_in_water_um2_per_um3": {"400 to 700 nm": 10, "700 to 1350 nm": 2.4}, "mean_interband_ε2_from_800_to_2500_nm": 70}, "structure": {"cell": {"a": 4.747}, "sites": [["V", "6c", 0.25, 0, 0.5], ["Rh", "2a", 0, 0, 0]], "relaxed_in": "r²SCAN", "starting_structure": "a measured one from the Crystallography Open Database"}, "ground_state": {"method": "r²SCAN", "program": "dft", "energy_above_hull_meV_per_atom": 0, "magnetic_order": "none"}, "notes_on_the_results": {"notes": ["The mean ε₁ first rises through zero at 0.38 eV, but with an ε₂ of 111 that is too damped to count as a plasmon. The lowest zero that is sharp, or has little loss, is the plasmon at 10.89 eV.", "Up to 8 eV, the mean ε₂ of the transitions between bands has a local peak of 24 at 3.6 eV. It is already over 1 at 0.3 eV, the lowest energy that is looked at, so no onset is given. A clear window, in which it stays under 1 just above the plasmon, is looked for only where the plasmon lies under 5 eV.", "Between 0.5 and 5 eV, a small sphere of it in water absorbs with its most prominent peak at 3.04 eV, where its cross-section for each volume is 19 μm² per μm³ and ε is −2.4 + 17i. By 5 eV that cross-section has risen further, to 48. The sphere's plasmon needs ε₁ near −3.5 and a small ε₂."]}, "run_times": {"this_property": ["r²SCAN single point with independent-particle optics (8 atoms, 9×9×9 k-mesh, 74 empty bands): 83 s on 4 vCPUs (AMD EPYC)."]}}